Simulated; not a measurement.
{"formula": "Cu2HgGeTe2Se2", "space_group": "C2", "property": "electric field gradients and quadrupole couplings", "method": {"name": "r²SCAN+rVV10", "program": "dft", "known_error": "These runs use's own PAW data, which differ from the ground state's."}, "notes": ["The gradients are for atoms at rest. Vzz is the tensor's principal value of largest size. A coupling is the size of eQVzz/h, for the isotope's tabulated quadrupole moment Q (Stone, IAEA, INDC(NDS)-0833, 2021).", "Spin–orbit coupling is left out, which can move the gradients at and beside Hg and Te. In our tests it moved some heavy elements' by next to nothing, and Bi's in Bi₂Se₃ by over half.", "We haven't compared a gradient at Hg with measurement, so the known error doesn't cover it.", "The remaining notes are on the crystal's structure and ground state.", "r²SCAN+rVV10 puts Cu's and Ag's filled d levels too high, so such a compound's gap is typically 0.6 to 1.1 eV too narrow, and can close."], "caution": "Some of these results are doubtful; see the notes after them.", "values": {"sites": {"Cu": {"Vzz_1e21_V_per_m2": -1.41, "asymmetry": 0.36, "isotope": "63Cu", "quadrupole_coupling_size_MHz": 7.48, "highest_NQR_line_MHz": 3.82}, "Hg": {"Vzz_1e21_V_per_m2": 7.14, "asymmetry": 0.34, "Vzz_axis": "at 41° to its shortest bond (to Se)", "isotope": "201Hg", "quadrupole_coupling_size_MHz": 66.8, "highest_NQR_line_MHz": 34.1}, "Ge": {"Vzz_1e21_V_per_m2": -1.33, "asymmetry": 0.19, "isotope": "73Ge", "quadrupole_coupling_size_MHz": 6.3, "highest_NQR_line_MHz": 1.05}, "Te": {"Vzz_1e21_V_per_m2": 40.5, "asymmetry": 0.65}, "Se": {"Vzz_1e21_V_per_m2": 25.0, "asymmetry": 0.5}}}, "structure": {"cell": {"a": 12.838, "b": 5.965, "c": 5.95, "beta": 116.75}, "sites": [["Cu", "4c", 0.2498, 0, 0.2773], ["Hg", "2a", 0, 0.5035, 0], ["Ge", "2b", 0, 0.0315, 0.5], ["Te", "4c", 0.1416, 0.7773, 0.8699], ["Se", "4c", 0.134, 0.2424, 0.3976]], "relaxed_in": "r²SCAN+rVV10", "starting_structure": "a calculated one from the Open Quantum Materials Database"}, "ground_state": {"method": "r²SCAN+rVV10", "program": "dft", "energy_above_hull_meV_per_atom": 20, "magnetic_order": "none"}, "notes_on_the_results": {"notes": ["At Cu, Ge, Te and Se, a coarser mesh of k-points may change the gradient by up to a quarter, or by 0.04 × 10²¹ V/m² where it is small."]}, "run_times": {"this_property": ["r²SCAN+rVV10 single point with electric field gradients (8 atoms, 2,000 k-points): 2.4 min on 16 vCPUs (Intel Xeon).", "r²SCAN+rVV10 single point with electric field gradients on a coarser k-mesh as a check (8 atoms, 972 k-points): 5.2 min on 4 vCPUs (Intel Xeon).", "Together these used 59 vCPU-minutes."]}}